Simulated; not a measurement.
{"material": "monolayer WSe₂ on NiSi₂(111)", "family": "contacts to monolayer semiconductors", "design": {"channel": "WSe2", "contact": "NiSi2", "face": null}, "system": "monolayer WSe₂ on NiSi₂(111)", "channel": "WSe₂", "contact": "NiSi₂", "contact_structure": "fluorite", "contact_face": "(111)", "method": "One unstrained sheet on a slab of the contact, relaxed in r²SCAN+rVV10 by our DFT code, with 0.1 eV of Gaussian smearing, from a structure that the learned potential PET-MAD had chosen and relaxed. The free sheet's HSE06 band edges, with spin–orbit shifts from r²SCAN in VASP, are placed by the electrostatic potential at the sheet's innermost atoms. The values are the cells' weighted mean.", "check_against_measurements": {"summary": "Against published spectra of 18 monolayers on clean conductors (such as those of Bruix et al.), hole barriers were 0.20 eV off (root mean square, and 0.64 at worst), and the change from one channel to another 0.13 eV off, while three monolayer transistors' electron barriers (Xing et al. and Liu et al.) were 0.16 to 0.63 eV under the calculated ones. The change from one contact to another is much less sure: in those spectra it was 0.23 eV off, no better than predicting no change (0.20), and in devices, mostly of thicker flakes that were calculated as one sheet, it was 0.34 eV off against 0.42, a gain that rests on one laboratory's series, with only 5 of 14 large calculated changes measured at half their size or more. One more measured contact gave no result, as its relaxation didn't settle. A later comparison, with one spectrum each of MoSSe, WSSe, PtTe₂, phosphorene, arsenene and PbI₂ (such as that of Sakano et al.), was worse: their hole barriers were 0.38 eV off (0.73 for phosphorene), and a change of channel 0.41 eV, against 0.73 for predicting none. Beyond those, only the dichalcogenides of Mo and W, PtSe₂, InSe and GaSe were compared. The other properties, the metallic compounds and most of the other contacts weren't.", "properties": {"electron barrier": {"bar": "missed, with an error of 0.23 eV in a change of contact in spectra, against 0.20 for predicting no change, though it met the bar in devices and, over all the spectra, for a change of channel", "least_change_taken_as_resolved": "0.45 eV"}, "hole barrier": {"bar": "missed, with an error of 0.23 eV in a change of contact in spectra, against 0.20 for predicting no change, though it met the bar in devices and, over all the spectra, for a change of channel", "least_change_taken_as_resolved": "0.45 eV"}}, "failed": {"a barrier's change between two contacts, against spectra": "an error in a change of 0.23 eV, against a bar of 0.40 and 0.20 for predicting no change, though it beat that against devices"}}, "limits": "This is an ideal, clean and static contact to an undoped sheet, unlike a metal that is evaporated straight onto one. The free sheet's edges are moved rigidly, which leaves out the contact's screening of the gap and the mixing of their states. Barriers read from transistors can be far lower. Only pure Fe, Co and Ni have spin, and no charge density wave is looked for, though a contact's free top layer can relax into one. The sheet can shift one thin slab's work function by up to about 0.3 eV.", "definitions": "The electron barrier is the sheet's conduction edge less the Fermi level, and the hole barrier the Fermi level less its valence edge. The spacing is between the two facing planes of atoms. The work of separation parts the two without letting either relax.", "free_sheet": {"structure": "2H", "lattice_A": [3.299, 3.299], "ionisation_energy_eV": 5.229, "electron_affinity_eV": 3.48}, "values": {"electron_barrier_eV": 0.938, "hole_barrier_eV": 0.811, "work_function_of_slab_underside_eV": 4.644, "vacuum_level_change_on_adding_sheet_eV": -0.214, "rigid_work_of_separation_J_per_m2": 0.358, "spacing_between_outer_planes_A": 3.219}, "cells": [{"contact_thickness": "9 planes", "contact_strains": [0.0021, 0.0021], "area_A2": 37.7, "weight": 0.5, "values": {"electron_barrier_eV": 0.925, "hole_barrier_eV": 0.825, "work_function_of_slab_underside_eV": 4.627, "vacuum_level_change_on_adding_sheet_eV": -0.211, "rigid_work_of_separation_J_per_m2": 0.361, "spacing_between_outer_planes_A": 3.212}, "largest_force_eV_per_A": 0.006, "structure_from_learned_potential": {"cell_A": [[6.598, 0.0, 0.0], [-3.299, 5.714, 0.0], [0.0, 0.0, 28.15]], "symbols": ["W", "Se", "Se", "W", "Se", "Se", "W", "Se", "Se", "W", "Se", "Se", "Si", "Si", "Si", "Ni", "Ni", "Ni", "Si", "Si", "Si", "Si", "Si", "Si", "Ni", "Ni", "Ni", "Si", "Si", "Si", "Si", "Si", "Si", "Ni", "Ni", "Ni", "Si", "Si", "Si"], "positions_A": [[3.906, 3.078, 19.481], [3.913, 4.982, 21.15], [3.909, 4.984, 17.819], [2.262, 5.933, 19.484], [2.26, 7.84, 21.15], [2.264, 7.84, 17.833], [7.211, 3.081, 19.483], [7.208, 4.985, 21.149], [7.212, 4.981, 17.819], [5.56, 5.935, 19.477], [5.559, 7.837, 21.15], [5.563, 7.837, 17.818], [0.009, -0.005, 14.662], [3.294, 1.903, 14.669], [0.006, 3.821, 14.669], [2.202, 3.81, 13.908], [-1.097, 5.714, 13.904], [-1.098, 1.901, 13.924], [1.1, 1.906, 13.208], [-2.195, 3.805, 13.208], [1.102, 5.714, 13.204], [2.199, 3.809, 11.615], [2.199, 0.0, 11.615], [-1.1, 1.904, 11.615], [1.1, 1.904, 10.846], [-2.199, 3.809, 10.846], [1.1, 5.714, 10.846], [0.0, 0.0, 10.061], [3.299, 1.904, 10.061], [0.0, 3.809, 10.061], [1.1, 1.904, 8.48], [4.398, 3.809, 8.48], [4.398, 0.0, 8.48], [0.0, 0.0, 7.759], [3.299, 1.904, 7.759], [0.0, 3.809, 7.759], [2.199, 3.809, 7.0], [2.199, 0.0, 7.0], [-1.1, 1.904, 7.0]]}, "structure_after_dft": {"cell_A": [[6.598, 0.0, 0.0], [-3.299, 5.714, 0.0], [0.0, 0.0, 28.15]], "symbols": ["W", "Se", "Se", "W", "Se", "Se", "W", "Se", "Se", "W", "Se", "Se", "Si", "Si", "Si", "Ni", "Ni", "Ni", "Si", "Si", "Si", "Si", "Si", "Si", "Ni", "Ni", "Ni", "Si", "Si", "Si", "Si", "Si", "Si", "Ni", "Ni", "Ni", "Si", "Si", "Si"], "positions_A": [[3.91, 3.077, 19.501], [3.915, 4.984, 21.164], [3.913, 4.982, 17.832], [2.267, 5.94, 19.502], [2.263, 7.845, 21.167], [2.263, 7.845, 17.836], [7.208, 3.088, 19.502], [7.212, 4.992, 21.165], [7.216, 4.993, 17.828], [5.562, 5.939, 19.496], [5.558, 7.842, 21.164], [5.554, 7.844, 17.831], [0.003, -0.004, 14.618], [3.295, 1.902, 14.618], [0.004, 3.815, 14.623], [2.201, 3.809, 13.886], [-1.099, 5.715, 13.886], [-1.099, 1.903, 13.892], [1.1, 1.906, 13.189], [-2.197, 3.809, 13.19], [1.1, 5.712, 13.187], [2.199, 3.809, 11.617], [2.199, 0.0, 11.617], [-1.1, 1.904, 11.617], [1.1, 1.904, 10.825], [-2.199, 3.809, 10.825], [1.1, 5.714, 10.825], [0.0, 0.0, 10.042], [3.299, 1.904, 10.042], [0.0, 3.809, 10.042], [1.1, 1.904, 8.47], [4.398, 3.809, 8.47], [4.398, 0.0, 8.47], [0.0, 0.0, 7.765], [3.299, 1.904, 7.765], [0.0, 3.809, 7.765], [2.199, 3.809, 7.047], [2.199, 0.0, 7.047], [-1.1, 1.904, 7.047]]}}, {"contact_thickness": "12 planes", "contact_strains": [0.0021, 0.0021], "area_A2": 37.7, "weight": 0.5, "values": {"electron_barrier_eV": 0.952, "hole_barrier_eV": 0.797, "work_function_of_slab_underside_eV": 4.661, "vacuum_level_change_on_adding_sheet_eV": -0.216, "rigid_work_of_separation_J_per_m2": 0.356, "spacing_between_outer_planes_A": 3.226}, "largest_force_eV_per_A": 0.04, "structure_from_learned_potential": {"cell_A": [[6.598, 0.0, 0.0], [-3.299, 5.714, 0.0], [0.0, 0.0, 31.25]], "symbols": ["W", "Se", "Se", "W", "Se", "Se", "W", "Se", "Se", "W", "Se", "Se", "Si", "Si", "Si", "Ni", "Ni", "Ni", "Si", "Si", "Si", "Si", "Si", "Si", "Ni", "Ni", "Ni", "Si", "Si", "Si", "Si", "Si", "Si", "Ni", "Ni", "Ni", "Si", "Si", "Si", "Si", "Si", "Si", "Ni", "Ni", "Ni", "Si", "Si", "Si"], "positions_A": [[3.906, 3.078, 22.581], [3.913, 4.982, 24.249], [3.909, 4.984, 20.918], [2.262, 5.934, 22.583], [2.26, 7.84, 24.249], [2.264, 7.84, 20.932], [7.21, 3.081, 22.582], [7.208, 4.985, 24.249], [7.212, 4.982, 20.917], [5.56, 5.935, 22.576], [5.558, 7.837, 24.25], [5.562, 7.837, 20.916], [0.008, -0.005, 17.759], [3.294, 1.902, 17.765], [0.006, 3.82, 17.765], [2.202, 3.809, 17.002], [-1.098, 5.713, 16.997], [-1.098, 1.901, 17.016], [1.099, 1.906, 16.303], [-2.196, 3.805, 16.303], [1.101, 5.713, 16.299], [2.199, 3.809, 14.717], [2.199, 0.0, 14.717], [-1.1, 1.904, 14.717], [1.1, 1.904, 13.931], [-2.199, 3.809, 13.931], [1.1, 5.714, 13.931], [0.0, 0.0, 13.174], [3.299, 1.904, 13.174], [0.0, 3.809, 13.174], [1.1, 1.904, 11.608], [4.398, 3.809, 11.608], [4.398, 0.0, 11.608], [0.0, 0.0, 10.857], [3.299, 1.904, 10.857], [0.0, 3.809, 10.857], [2.199, 3.809, 10.057], [2.199, 0.0, 10.057], [-1.1, 1.904, 10.057], [6.598, 0.0, 8.482], [3.299, 1.904, 8.482], [0.0, 3.809, 8.482], [2.199, 3.809, 7.764], [2.199, 0.0, 7.764], [-1.1, 1.904, 7.764], [1.1, 1.904, 7.0], [4.398, 3.809, 7.0], [4.398, 0.0, 7.0]]}, "structure_after_dft": {"cell_A": [[6.598, 0.0, 0.0], [-3.299, 5.714, 0.0], [0.0, 0.0, 31.25]], "symbols": ["W", "Se", "Se", "W", "Se", "Se", "W", "Se", "Se", "W", "Se", "Se", "Si", "Si", "Si", "Ni", "Ni", "Ni", "Si", "Si", "Si", "Si", "Si", "Si", "Ni", "Ni", "Ni", "Si", "Si", "Si", "Si", "Si", "Si", "Ni", "Ni", "Ni", "Si", "Si", "Si", "Si", "Si", "Si", "Ni", "Ni", "Ni", "Si", "Si", "Si"], "positions_A": [[3.912, 3.076, 22.601], [3.914, 4.984, 24.263], [3.914, 4.981, 20.934], [2.267, 5.943, 22.603], [2.263, 7.845, 24.272], [2.264, 7.844, 20.934], [7.206, 3.086, 22.602], [7.212, 4.99, 24.265], [7.217, 4.993, 20.93], [5.562, 5.938, 22.598], [5.558, 7.842, 24.264], [5.554, 7.844, 20.933], [-0.004, -0.01, 17.705], [3.289, 1.896, 17.704], [-0.002, 3.808, 17.711], [2.196, 3.803, 16.988], [-1.106, 5.709, 16.988], [-1.106, 1.896, 16.994], [1.094, 1.901, 16.295], [-2.202, 3.804, 16.296], [1.093, 5.706, 16.292], [2.199, 3.809, 14.721], [2.199, 0.0, 14.721], [-1.1, 1.904, 14.721], [1.1, 1.904, 13.928], [-2.199, 3.809, 13.928], [1.1, 5.714, 13.928], [0.0, 0.0, 13.146], [3.299, 1.904, 13.146], [0.0, 3.809, 13.146], [1.1, 1.904, 11.613], [4.398, 3.809, 11.613], [4.398, 0.0, 11.613], [0.0, 0.0, 10.826], [3.299, 1.904, 10.826], [0.0, 3.809, 10.826], [2.199, 3.809, 10.039], [2.199, 0.0, 10.039], [-1.1, 1.904, 10.039], [6.598, 0.0, 8.468], [3.299, 1.904, 8.468], [0.0, 3.809, 8.468], [2.199, 3.809, 7.766], [2.199, 0.0, 7.766], [-1.1, 1.904, 7.766], [1.1, 1.904, 7.054], [4.398, 3.809, 7.054], [4.398, 0.0, 7.054]]}}], "run_times": ["starting structure from the learned potential PET-MAD, 2 runs (39 to 48 atoms): 28 to 31 s each on 16 vCPUs (AMD EPYC).", "r²SCAN+rVV10 relaxation in our DFT code, 2 runs (39 to 48 atoms): 196 s each on 16 vCPUs (Intel Xeon).", "r²SCAN+rVV10 single point in our DFT code, 2 runs (39 to 48 atoms): 97 to 122 s each on 16 vCPUs (Intel Xeon).", "r²SCAN+rVV10 single points on the whole and its two parts in our DFT code, 2 runs (39 to 48 atoms): 67 to 72 s each on 16 vCPUs (AMD EPYC, Intel Xeon)."]}